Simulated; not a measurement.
{"formula": "In6W0.25Te0.75O12", "space_group": "R-3", "property": "random alloy", "of": {"alloy": "In6W1-xTexO12", "x": 0.75}, "method": {"name": "r²SCAN on a special quasirandom cell of 152 atoms, at 0 K and without the entropy of mixing; the gap is HSE06's without spin–orbit coupling, self-consistent on one k-point, plus what a dense mesh adds in the end members, and with degenerate band edges averaged", "program": "The DFT code, and icet 4.0 for the arrangement", "known_error": "In our tests on 25 oxides of early transition metals to which it gave 2 to 4 eV, HSE06 missed the measured gap, mostly an edge of absorption, by 0.4 eV on average, and was usually too wide."}, "notes": ["In our tests two codes' mixing energies differed by up to 1.3 meV per atom, which here would be 0.13 eV in the interaction parameter.", "The cell holds only 2 W atoms, so it is a rough stand-in for a random alloy, above all for the bowing.", "The distances are means over each shared site's 6 nearest atoms."], "values": {"band_gap_eV": 3.04, "band_gap_with_spin_orbit_eV": 3.04, "gap_type": "direct", "valence_top_at": "Γ", "conduction_bottom_at": "Γ", "bowing_at_this_x_eV": 0.22, "end_members_gaps_in_this_structure_eV": {"In6WO12": 3.7, "In6TeO12": 2.87}, "mixing_energy_meV_per_atom": -0.1, "interaction_parameter_eV_per_shared_site": -0.008, "formation_energy_eV_per_atom": -1.775, "density_g_per_cm3": 7.26, "volume_Å3_per_atom": 12.31, "volume_above_vegards_law_percent": 0.0, "mean_nearest_neighbour_distances_Å": {"W–O": 1.93, "Te–O": 1.94}}, "structure": {"cell": {"a": 9.489, "c": 9.001}, "sites": [["In", "18f", 0.0353, 0.2504, 0.6446], [{"W": 0.25, "Te": 0.75}, "3a", 0, 0, 0], ["O", "18f", 0.0247, 0.1821, 0.8835], ["O", "18f", 0.0214, 0.2202, 0.3959]], "relaxed_in": "r²SCAN", "starting_structure": "one between the relaxed In6WO12 and In6TeO12, both begun in the structure of In6WO12, which is a measured one from the Crystallography Open Database"}, "ground_state": {"method": "r²SCAN", "program": "dft", "energy_above_hull_meV_per_atom": 5}, "notes_on_the_results": {"notes": ["Among measured and predicted phases the hull is of In2O3 (Ia-3), In2TeO6 (P321) and In2WO6 (Pbcn), and lies 5 meV per atom below the end members in this structure, from which the mixing energy is taken.", "The structure is the supercell's average, in In6WO12's symmetry, and the atoms lie up to 0.09 Å from its sites. A learned potential took the relaxation's first steps, and DFT finished it.", "The formation energy is relative to tetragonal In, trigonal Te, bcc W and O₂ molecules."]}, "run_times": {"this_property": ["r²SCAN single point, 3 runs (19 atoms): from 4 s (28 k-points) to 19 s (54 k-points, spin-polarised) on 4 vCPUs, summing to 39 s.", "r²SCAN relaxation (19 atoms, 54 k-points, 4 steps): 9 s on 4 vCPUs (AMD EPYC 9R45).", "r²SCAN single point with band energies, 2 runs (19 atoms, 54 k-points): 7 s (bands at 6 k-points) and 15 s (bands at 62 k-points) on 4 vCPUs.", "r²SCAN+SOC single point with band energies (19 atoms, 28 k-points, bands at 10 k-points): 7 s on 16 vCPUs (AMD EPYC).", "The learned potential PET-MAD, first guess at the structure, which DFT may not use (19 atoms): 17 s on 4 vCPUs (AMD EPYC).", "r²SCAN single point, 4 runs (19 atoms): from 19 s (54 k-points, spin-polarised) to 26 s (64 k-points) on 4 vCPUs (Intel Xeon), summing to 94 s.", "r²SCAN relaxation, 2 runs: 10 s (19 atoms, 54 k-points, 5 steps) and 2.4 min (152 atoms, 2×2×2 k-mesh, 4 steps) on 16 vCPUs (Intel Xeon).", "r²SCAN single point with band energies, 2 runs: 11 s (19 atoms, 54 k-points, bands at 62 k-points) and 87 s (152 atoms, 1 k-point, bands at 8 k-points) on 16 vCPUs (Intel Xeon).", "r²SCAN single point with band energies, 3 runs (19 atoms): from 11 s (8 k-points, bands at 4 k-points) to 21 s (54 k-points, bands at 18 k-points) on 4 vCPUs (Intel Xeon), summing to 43 s.", "The learned potential PET-MAD, relaxations of the shaken end members, with the choice of their supercell (152 atoms): 70 s on 4 vCPUs (AMD EPYC).", "HSE06 single point with band energies, 4 runs (19 atoms, bands at 4 k-points): from 22 s (54 k-points) to 94 s (8 k-points) on 16 vCPUs, summing to 3.7 min.", "icet and the learned potential PET-MAD, search for a special quasirandom structure, and its relaxation to start DFT from (152 atoms): 75 s on 4 vCPUs (AMD EPYC).", "r²SCAN+SOC single point with band energies, 2 runs (19 atoms, 8 k-points, bands at 4 k-points): 34 to 35 s each on 4 vCPUs (Intel Xeon).", "HSE06 single point with unfolded bands (152 atoms, 1 k-point, bands at 4 k-points): 53 min on 32 vCPUs (Intel Xeon).", "Together these used 31 vCPU-hours.", "Of these, the runs added for a random alloy's supercell (methods run: r²SCAN, a learned potential, HSE06, r²SCAN+SOC) used 31 vCPU-hours.", "A calculation may also rest on runs that weren't added for it.", "Its runs, timed or not, include those on its pure end members."]}}